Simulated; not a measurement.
{"formula": "Au4InBi", "space_group": "F-43m", "property": "plasma frequency and Fermi velocity", "method": {"name": "r²SCAN", "program": "The DFT code and BoltzTraP2 26.3.1", "known_error": "In our tests on 28 metals, its plasma frequencies missed the measured ones by 13% in the median and were mostly too high, most of all in the magnets Fe and FeSn, at 1.7 and 2.6 times the measured."}, "notes": ["BoltzTraP2 interpolated the bands from 364 irreducible k-points. The sums over the Fermi surface are at 300 K, without spin–orbit coupling. The plasma frequency is Drude's, unscreened. All electrons are taken to have one mean free path λ, which isn't calculated. Correlations that make electrons heavier are left out."], "structure": {"cell": {"a": 7.95}, "sites": [["Au", "16e", 0.6251, 0.6251, 0.6251], ["In", "4a", 0, 0, 0], ["Bi", "4c", 0.25, 0.25, 0.25]], "relaxed_in": "r²SCAN", "starting_structure": "a calculated one from the Alexandria database"}, "values": {"plasma_frequency_eV": 4.71, "rms_fermi_velocity_1e5_m_per_s": 7.52, "resistivity_times_mean_free_path_1e-16_ohm_m2": 17.6}, "ground_state": {"method": "r²SCAN", "program": "dft", "energy_above_hull_meV_per_atom": 88, "magnetic_order": "none"}, "notes_on_the_results": {"notes": ["On their own k-mesh, these sums have 0.31 states per eV and atom at the Fermi level."]}, "run_times": {"this_property": ["r²SCAN single point with band energies, 3 runs (6 atoms, 7×7×7 k-mesh): from 17 s (bands at 35 k-points) to 26 s (bands at 165 k-points) on 4 vCPUs (Intel Xeon), summing to 65 s.", "r²SCAN single point with band energies, 4 runs (6 atoms, 7×7×7 k-mesh): from 9 s (bands at 364 k-points) to 28 s (bands at 320 k-points) on 16 vCPUs, summing to 71 s.", "BoltzTraP2, band interpolation and Boltzmann transport, 4 runs (6 atoms, 3 bands): from 6 s (35 irreducible k-points) to 10 s (364 irreducible k-points) on 4 vCPUs (AMD EPYC), summing to 32 s.", "Together these used 25 vCPU-minutes."]}}